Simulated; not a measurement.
{"formula": "BiInO2", "space_group": "P6_3/mmc", "property": "phonon spectrum", "method": {"name": "harmonic phonons by finite displacements in r²SCAN", "program": "Our DFT code for the forces and phonopy 4.13 for the interpolation, with our own scripts for the force constants and sums", "known_error": "In our tests of r²SCAN, 11 of 136 crystals with a measured structure had an imaginary mode, and in 7 crystals whose lowest mode was at 20i to 73i cm⁻¹, VASP's lay within 9 cm⁻¹ of it."}, "notes": ["The force constants are from frozen waves at 8 distinct wavevectors, on a superlattice that is at least 13 Å across.", "The electrons are smeared by 0.15 eV, which weakens any anomaly that comes from the Fermi surface.", "The zone's boundary is listed only where a wave doubles the cell.", "In a metal an imaginary mode can depend on the functional: in our test on a compound without moments, one of about 70i cm⁻¹ in r²SCAN was a real 75 in PBEsol.", "The k-points can move a metal's low modes far: in our tests a denser mesh raised one by half in one metal, and made a large imaginary one real in another.", "The dispersion's lines are in the reciprocal axes of the conventional cell, and run from Γ up to the wave that doubles the primitive cell. A point with * is interpolated, which is least sure for the lowest branches, and can make a real mode imaginary.", "A negative frequency is an imaginary one.", "The vibrations are calculated without spin–orbit coupling, which can shift them with such heavy atoms."], "caution": "Some of these results are doubtful; see the notes after them.", "values": {"has_imaginary_modes": true, "most_imaginary_frequency_cm-1": -50, "most_imaginary_at": "M", "highest_frequency_cm-1": 531, "optical_frequencies_at_gamma_cm-1": [36, 36, 36, 36, 55, 55, 106, 137, 147, 304, 321, 321, 322, 322, 324, 324, 326, 326, 418, 510, 531], "frequencies_at_zone_boundary_cm-1": {"M": [-50, -47, 63, 84, 84, 97, 116, 123, 128, 129, 240, 245, 282, 289, 299, 331, 385, 389, 389, 398, 450, 474, 491, 491], "L": [-49, -49, 73, 73, 90, 90, 121, 121, 129, 129, 242, 242, 294, 294, 312, 312, 385, 385, 387, 387, 470, 470, 488, 488], "A": [18, 18, 18, 18, 50, 50, 50, 50, 67, 67, 155, 155, 321, 321, 321, 321, 325, 325, 325, 325, 359, 359, 524, 524]}, "dispersion_cm-1": {"(ζ, 0, 0)": {"ζ = 0": [0, 0, 0, 36, 36, 36, 36, 55, 55, 106, 137, 147, 304, 321, 321, 322, 322, 324, 324, 326, 326, 418, 510, 531], "ζ = 1/8*": [21, 38, 49, 58, 61, 63, 70, 76, 97, 113, 137, 144, 291, 306, 310, 326, 331, 343, 346, 362, 366, 427, 506, 526], "ζ = 1/4": [42, 49, 53, 79, 89, 92, 94, 99, 133, 136, 166, 172, 280, 296, 303, 337, 357, 364, 368, 403, 405, 453, 502, 518], "ζ = 3/8*": [-18, -10, 58, 77, 90, 98, 120, 122, 125, 128, 219, 223, 281, 291, 300, 334, 378, 379, 383, 405, 435, 476, 490, 507], "ζ = 1/2": [-50, -47, 63, 84, 84, 97, 116, 123, 128, 129, 240, 245, 282, 289, 299, 331, 385, 389, 389, 398, 450, 474, 491, 491]}, "(ζ, ζ, 0)": {"ζ = 0": [0, 0, 0, 36, 36, 36, 36, 55, 55, 106, 137, 147, 304, 321, 321, 322, 322, 324, 324, 326, 326, 418, 510, 531], "ζ = 1/6*": [47, 67, 69, 76, 86, 89, 106, 118, 136, 141, 178, 182, 276, 311, 319, 326, 339, 369, 387, 409, 426, 454, 497, 515], "ζ = 1/4": [66, 72, 76, 79, 87, 93, 115, 122, 166, 168, 214, 218, 271, 298, 340, 343, 355, 374, 414, 432, 444, 471, 472, 497], "ζ = 1/3*": [74, 74, 83, 92, 92, 94, 108, 118, 201, 201, 205, 205, 281, 281, 355, 360, 360, 366, 437, 437, 446, 452, 482, 482], "ζ = 1/2": [-50, -47, 63, 84, 84, 97, 116, 123, 128, 129, 240, 245, 282, 289, 299, 331, 385, 389, 389, 398, 450, 474, 491, 491]}, "(0, 0, ζ)": {"ζ = 0": [0, 0, 0, 36, 36, 36, 36, 55, 55, 106, 137, 147, 304, 321, 321, 322, 322, 324, 324, 326, 326, 418, 510, 531], "ζ = 1/8*": [5, 5, 18, 32, 32, 40, 40, 55, 55, 102, 140, 149, 308, 321, 321, 322, 322, 324, 324, 326, 326, 413, 511, 530], "ζ = 1/4*": [9, 9, 27, 27, 35, 44, 44, 54, 54, 93, 146, 152, 320, 321, 321, 322, 322, 324, 324, 326, 326, 400, 515, 529], "ζ = 3/8*": [14, 14, 23, 23, 47, 47, 51, 52, 52, 81, 152, 155, 321, 321, 322, 322, 325, 325, 325, 325, 337, 381, 520, 527], "ζ = 1/2": [18, 18, 18, 18, 50, 50, 50, 50, 67, 67, 155, 155, 321, 321, 321, 321, 325, 325, 325, 325, 359, 359, 524, 524]}}, "density_of_states": {"bin_width_cm-1": 40, "percent_of_modes": [2, 15, 13, 10, 3, 5, 1, 11, 9, 9, 6, 6, 7, 1], "percent_imaginary": 1.1}, "mean_frequency_cm-1": null, "zero_point_energy_meV_per_atom": null, "vibrational_entropy_J_per_K_mol_atoms": null, "isochoric_heat_capacity_J_per_K_mol_atoms": null}, "structure": {"cell": {"a": 3.347, "c": 13.818}, "sites": [["Bi", "2c", "1/3", "2/3", 0.25], ["In", "2a", 0, 0, 0], ["O", "4f", "1/3", "2/3", 0.0779]], "relaxed_in": "r²SCAN", "starting_structure": "a calculated one from the Alexandria database"}, "ground_state": {"method": "r²SCAN", "program": "our DFT code", "energy_above_hull_meV_per_atom": 67, "magnetic_order": "none"}, "notes_on_the_results": {"notes": ["The imaginary modes weren't calculated again with more k-points, although too few can make one where the bands are steep.", "There are imaginary modes at 2 of the 8 wavevectors that were calculated. The lowest calculated mode is 50i cm⁻¹ at M. It has 100% of its kinetic energy on Bi, and moves the atoms mostly perpendicular to c. Bi moves furthest. So the crystal, as calculated, would distort at 0 K, unless zero-point motion prevents it. Heat can make such a structure stable, which harmonic phonons can't show.", "The sums over the modes don't count as values, since they need every mode to be real. With every imaginary mode, which is 1.0% of all, taken as a real one of the same size, the sums over the zone give a mean frequency of 247 cm⁻¹, a zero-point energy of 46.0 meV per atom, and at 298 K an entropy of 29.0 and a heat capacity of 21.5 J/(K·mol of atoms). The lowest gap in the spectrum runs from 245 to 271 cm⁻¹.", "It's calculated as a metal, without LO–TO splitting, so if the real crystal has a gap, the top of each band of modes may be too low.", "The remaining notes are on the crystal's structure and ground state.", "Spin–orbit coupling takes the ground state's density of states at the Fermi level from 0.13 to 0.16 per eV per atom."]}, "run_times": {"this_property": ["Our DFT code, r²SCAN single point (8 atoms, 1,024 k-points): 14 s on 4 vCPUs (AMD EPYC).", "Our DFT code, r²SCAN single point, 8 runs: from 25 s (8 atoms, 1,024 k-points) to 55 s (16 atoms, 512 k-points) on 16 vCPUs, summing to 4.5 min.", "Our DFT code, r²SCAN single point, 26 runs: from 40 s (16 atoms, 512 k-points) to 2.6 min (32 atoms, 256 k-points) on 16 vCPUs (AMD EPYC), summing to 41 min.", "phonopy, phonon spectrum and thermal properties from given force constants (8 atoms): 2 s on 4 vCPUs (Intel Xeon).", "phonopy, phonon density of states from given force constants (8 atoms): 2 s on 4 vCPUs (Intel Xeon).", "phonopy, phonon dispersion from given force constants (8 atoms): 2 s on 4 vCPUs (Intel Xeon).", "Together these used 12 vCPU-hours."]}}